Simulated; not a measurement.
{"formula": "C14H14N2S3", "space_group": "P-1", "property": "relaxed structure and formation energy", "method": {"name": "r²SCAN+rVV10", "program": "dft", "known_error": "On molecular and organic crystals with hydrogen in our tests, none with a Hubbard U, it put 14 formation energies 0.1 eV per atom below their measured enthalpies, and made volumes 5% too small, on average. Its competing phases and elements may have used any of our builds. Put on one zero, their energies agreed within 0.13 meV per atom in nine of ten, but about one magnetic run in fifty ended in another state."}, "notes": ["DFT took every step of the relaxation. No distortion of lower symmetry was looked for, except any that an order of spins or orbitals brings, so the crystal may be unstable against one.", "The hull is built from a list of measured and predicted phases of these elements, in the same method. Most of those were relaxed by a learned potential and then loosely by DFT, which in a few left the potential's cell as it was.", "The formation energy leaves out zero-point energy, which matters with so much hydrogen, and in our tests those of compounds rich in N–H bonds lay 0.06 to 0.19 eV per atom below their measured enthalpies.", "The cohesive energy is relative to free atoms, and not to free molecules.", "An organic compound can lie far above the hull and still keep, since its bonds change only over high barriers.", "The groups are judged by their atoms' distances, and leave out bonds to metals.", "A label such as C1 counts that element's sites, in the structure's order.", "The formation energy is relative to graphite, H₂ molecules, N₂ molecules and orthorhombic S₈.", "Our list of phases has no other structure of this formula, so none was compared.", "In a crystal of molecules, the gap in r²SCAN+rVV10 was typically 35 to 45% narrower than by G₀W₀ in our tests."], "structure": {"cell": {"a": 7.749, "b": 9.475, "c": 10.587, "alpha": 65.81, "beta": 77.78, "gamma": 79.19}, "sites": [["C", "2i", 0.0408, 0.2261, 0.4607], ["C", "2i", 0.047, 0.8138, 0.6197], ["C", "2i", 0.0274, 0.3024, 0.9925], ["C", "2i", 0.0535, 0.6782, 0.4709], ["C", "2i", 0.0937, 0.1437, 0.0504], ["C", "2i", 0.1048, 0.3752, 0.8567], ["C", "2i", 0.2238, 0.7574, 0.6339], ["C", "2i", 0.2212, 0.0965, 0.9587], ["C", "2i", 0.231, 0.623, 0.4835], ["C", "2i", 0.2325, 0.1688, 0.4786], ["C", "2i", 0.2863, 0.8257, 0.1341], ["C", "2i", 0.3116, 0.9412, 0.9863], ["C", "2i", 0.3168, 0.6618, 0.5656], ["C", "2i", 0.4073, 0.2604, 0.2068], ["H", "2i", 0.0127, 0.3546, 0.5919], ["H", "2i", 0.0259, 0.1119, 0.3273], ["H", "2i", 0.0742, 0.6387, 0.9529], ["H", "2i", 0.0471, 0.0639, 0.1545], ["H", "2i", 0.0782, 0.4949, 0.787], ["H", "2i", 0.1611, 0.7758, 0.1586], ["H", "2i", 0.2435, 0.0713, 0.5794], ["H", "2i", 0.2826, 0.8822, 0.2061], ["H", "2i", 0.2888, 0.7875, 0.6992], ["H", "2i", 0.2992, 0.2609, 0.4778], ["H", "2i", 0.3007, 0.5493, 0.4284], ["H", "2i", 0.3937, 0.7308, 0.1544], ["H", "2i", 0.4538, 0.6164, 0.5789], ["H", "2i", 0.4514, 0.6723, 0.9891], ["N", "2i", 0.4063, 0.9145, 0.88], ["N", "2i", 0.4849, 0.7677, 0.9004], ["S", "2i", 0.2579, 0.2506, 0.7991], ["S", "2i", 0.3276, 0.4411, 0.1931], ["S", "2i", 0.3663, 0.09, 0.3555]], "relaxed_in": "r²SCAN+rVV10", "before_relaxation": {"source": "a measured one from the Crystallography Open Database", "space_group": "P-1", "cell": {"a": 7.83, "b": 9.809, "c": 11.031, "alpha": 65.37, "beta": 75.84, "gamma": 77.15}, "sites": [["C", "2i", 0.0426, 0.2288, 0.4564], ["C", "2i", 0.044, 0.8084, 0.6174], ["C", "2i", 0.0467, 0.3057, 0.9853], ["C", "2i", 0.0544, 0.6814, 0.4745], ["C", "2i", 0.1085, 0.1482, 0.0467], ["C", "2i", 0.1149, 0.3636, 0.8538], ["C", "2i", 0.2215, 0.7554, 0.6244], ["C", "2i", 0.2237, 0.0925, 0.957], ["C", "2i", 0.2325, 0.6306, 0.4804], ["C", "2i", 0.2357, 0.1733, 0.4694], ["C", "2i", 0.2842, 0.8256, 0.1261], ["C", "2i", 0.3099, 0.9372, 0.9835], ["C", "2i", 0.3149, 0.6668, 0.5559], ["C", "2i", 0.4141, 0.2634, 0.2056], ["H", "2i", 0.0011, 0.3451, 0.5765], ["H", "2i", 0.0179, 0.1298, 0.3366], ["H", "2i", 0.0318, 0.6386, 0.9685], ["H", "2i", 0.0745, 0.0896, 0.1377], ["H", "2i", 0.0895, 0.4647, 0.7982], ["H", "2i", 0.18, 0.7793, 0.1438], ["H", "2i", 0.2404, 0.0954, 0.5592], ["H", "2i", 0.2699, 0.8765, 0.1865], ["H", "2i", 0.2776, 0.7803, 0.6761], ["H", "2i", 0.2884, 0.2568, 0.4639], ["H", "2i", 0.2964, 0.5712, 0.4326], ["H", "2i", 0.3862, 0.749, 0.1398], ["H", "2i", 0.4345, 0.6313, 0.5608], ["H", "2i", 0.4574, 0.6919, 0.9764], ["N", "2i", 0.4011, 0.9107, 0.8807], ["N", "2i", 0.4781, 0.7645, 0.899], ["S", "2i", 0.2531, 0.2332, 0.7986], ["S", "2i", 0.333, 0.4378, 0.1945], ["S", "2i", 0.3733, 0.0981, 0.3486]]}}, "values": {"formation_energy_eV_per_atom": 0.022, "energy_above_hull_meV_per_atom": 211, "cohesive_energy_eV_per_atom": 4.81, "band_gap_eV": 2.19, "gap_is_direct": false, "least_direct_gap_eV": 2.26, "density_g_per_cm3": 1.48, "volume_Å3_per_atom": 10.43, "magnetic_order": "none", "covalent_groups_of_non_metals_per_formula_unit": {"C14H14N2S3": 1}, "dimensions_of_bonding": 0, "is_polar": false, "nearest_neighbours_Å": {"H–N": 1.03, "C–H": 1.08, "C–N": 1.3, "C–C": 1.37, "C–S": 1.66}, "neighbours": {"C1": "3 C (2 at 1.39 and 1 at 1.51 Å)", "C2, C3, C4, C5, C7, C9 and C13": "1 H at 1.08 to 1.09 Å and 2 C at 1.37 to 1.41 Å (C–C–C 112 to 121°)", "C6": "1 H at 1.08 Å, 1 C at 1.37 Å and 1 S at 1.71 Å (C–C–S 112°)", "C8": "2 C at 1.38 and 1.44 Å (126° apart) and 1 S at 1.73 Å", "C10": "2 H at 1.09 and 1.10 Å (107° apart), 1 C at 1.51 Å and 1 S at 1.81 Å (C–C–S 117°)", "C11": "3 H at 1.09 Å and 1 C at 1.49 Å", "C12": "1 N at 1.30 Å and 2 C at 1.44 and 1.49 Å", "C14": "1 N at 1.35 Å and 2 S at 1.66 and 1.76 Å", "H1, H2, H3, H4, H5, H6, H7, H8, H9, H10, H11, H12 and H13": "1 C at 1.08 to 1.10 Å", "H14": "1 N at 1.03 Å, facing 1 S at 2.53 Å (N–H···S 172°)", "N1": "1 C at 1.30 Å and 1 N at 1.36 Å (C–N–N 119°)", "N2": "1 H at 1.03 Å, 1 C at 1.35 Å and 1 N at 1.36 Å (C–N–N 119°)", "S1 and S3": "2 C at 1.71 to 1.81 Å (92 to 101° apart)", "S2": "1 C at 1.66 Å"}, "lowest_mixture_of_other_formulas": [{"formula": "C", "share_of_atoms": 0.379}, {"formula": "CH4", "space_group": "I-43m", "share_of_atoms": 0.227, "formation_energy_eV_per_atom": -0.258, "structure_is_from": "the Materials Project"}, {"formula": "(NH4)2S5", "space_group": "P2_1/c", "share_of_atoms": 0.227, "formation_energy_eV_per_atom": -0.3, "structure_is_from": "the Materials Project"}, {"formula": "(NH4)2S", "space_group": "Fm-3m", "share_of_atoms": 0.167, "formation_energy_eV_per_atom": -0.377, "structure_is_from": "OQMD"}], "energy_above_that_mixture_meV_per_atom": 211}, "measured": ["Measured at an unlisted temperature: a = 7.830 Å, b = 9.809 Å, c = 11.031 Å, α = 65.37°, β = 75.84° and γ = 77.15° (Chan et al., Acta Crystallographica E, 2003; COD 2202231). The relaxed volume is 6.9% smaller. In the measured cell, the relaxed fractional coordinates put every atom but H within 0.19 Å of its measured place, and every H within 0.34 Å. A measured place of H is often rough, above all where it was found with X-rays, which hardly see H and put it too near the atom that it is bonded to."], "notes_on_the_results": {"notes": ["Its volume ends 7% smaller than in the measured structure from which it began. The calculation leaves out thermal and zero-point expansion.", "The strongest bonds, judged by their lengths, form separate C₁₄H₁₄N₂S₃ groups, and the shortest contact between those is H–H at 2.03 Å. Between atoms other than H it is C–C at 3.37 Å.", "No moments survive from a start with parallel spins.", "The band gap is indirect, from Γ to the zone-boundary point k = (0.5, 0.5, 0). The least direct gap lies at the zone-boundary point k = (0, 0, 0.5). Here k is in the reciprocal axes of the conventional cell."]}, "run_times": {"relaxation_and_ground_state": ["The learned potential PET-MAD, first guess at the structure, which DFT may not use (66 atoms): 37 s on 4 vCPUs (Intel Xeon).", "r²SCAN+rVV10 single point, 2 runs (66 atoms, 12 k-points, spin-polarised): 14 to 34 s each on 16 vCPUs (AMD EPYC).", "r²SCAN+rVV10 relaxation, 6 runs (66 atoms): from 25 s (60 k-points, 2 steps) to 61 s (18 k-points, 12 steps) on 16 vCPUs, summing to 3.8 min.", "r²SCAN+rVV10 single point with band energies, 4 runs (66 atoms, 18 k-points): from 13 s (bands at 15 k-points) to 45 s (bands at 65 k-points) on 16 vCPUs, summing to 1.7 min.", "Together these used 1.7 vCPU-hours."]}}